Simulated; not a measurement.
{"material": "amorphous Sn₄₆In₃₉Ga₁₅ oxide", "family": "amorphous oxide semiconductors", "design": {"base": "Sn", "second": "Ga", "second_percent": 15, "third": "In", "third_percent": 39, "fourth": null, "fourth_percent": 0}, "nominal_atomic_percent": {"Ga": 5.49, "In": 14.29, "O": 63.37, "Sn": 16.85}, "method": "One cell of this glass, which learned potentials quenched from the melt and DFT then relaxed. One cell's values scatter about the glass's. Springs kept the hot anions from pairing. So fast a quench leaves more disorder than a real glass has, and the composition may really crystallise or unmix. VASP then calculated the cells in r²SCAN+rVV10 at one k-point, without spin. A cell counts as relaxed if no force is over 0.15 eV/Å. A learned potential proposes how the ions follow a strain or a field, and directions in which it slides are pinned. That can leave one cell's modulus a fifth too high. The moduli are Voigt's averages, an upper bound. Neighbours are counted within 1.32 times the cation's usual distance to its three nearest anions, and their means are over the cations. The mean bond length averages each kind of bond's median. The formation energy is from the elements' crystals and molecules, whose runs had their own cutoff and k-meshes, with no correction. The electrons' responses are plain r²SCAN's. ε∞ is from our DFT code, by perturbation theory on a 3×3×3 mesh, with the cells as VASP had relaxed them. The ions' part of κ is VASP's, with Born charges from a finite field at one k-point. The spectrum is VASP's, of independent electrons on a 3×3×3 mesh, with the empty bands raised by HSE06's shift. Tauc's line is fitted where α is 30,000 to 200,000 per cm, and no gap is given where it ends well below the cells' lowest transitions. The index is at 633 nm, from our DFT code's ε∞, with that spectrum's dispersion.", "check_against_measurements": {"summary": "Against measurements on dense films and bulk glasses of oxides and oxynitrides, this method's mean error, and its root-mean-square error in a change, were: density 1% low and 5% (45 cases); Young's modulus 18% low and 21% (29 cases); index 1% high and 3% (34 cases); dielectric constant κ 3% low and 37% (76 cases); Tauc gap 13% low and 23% (31 cases, and 1 with no value). Over amorphous materials of all sorts, they were 1% high and 2% for 50 bond lengths, and 1% high and 13% for 53 coordination numbers. No formation energy or thermal conductivity was compared. Those cases had ε∞ from VASP's finite field at one k-point, so the index and κ with our DFT code's ε∞ haven't been compared with measurements.", "properties": {"density": {"bar": "met", "least_change_taken_as_resolved": "12%"}, "Young's modulus": {"bar": "missed, with an error in a change of 21% (23% among films), against a bar of 11% and 64% for predicting no change", "least_change_taken_as_resolved": "26%"}, "refractive index": {"bar": "missed, with an error in a change of 4.1% among films, against a bar of 3.5% and 19% for predicting no change", "least_change_taken_as_resolved": "7%"}, "dielectric constant κ": {"bar": "missed, with an error in a change of 37% (45% among films), against a bar of 15% and 90% for predicting no change", "least_change_taken_as_resolved": "57%"}, "mean bond length": {"bar": "missed, with an error in a change of 2.7% among films, against a bar of 2% and 22% for predicting no change", "least_change_taken_as_resolved": "4%"}, "mean coordination number": {"bar": "missed, with an error in a change of 13% (15% among films), against a bar of 10% and 69% for predicting no change", "least_change_taken_as_resolved": "17%"}}}, "atoms_in_the_cell": {"Ga": 5, "In": 15, "O": 64, "Sn": 17}, "density_g_per_cm3": 6.764, "youngs_modulus_gpa": 114.091, "mean_coordination": 5.865, "mean_bond_length_angstrom": 2.107, "formation_energy_ev_per_atom": -1.811, "static_dielectric_constant": 18.245, "refractive_index": 2.163, "bulk_modulus_gpa": 123.102, "shear_modulus_gpa": 42.396, "electronic_dielectric_constant": 4.42, "hse06_gap_between_levels_at_gamma_ev": 2.242, "failures": [], "structure_from_the_learned_potential": {"cubic_cell_side_angstrom": 10.816, "positions_angstrom": {"Ga": [[8.216, 8.971, 0.202], [4.584, 5.264, 2.474], [9.974, 6.25, 0.696], [4.986, 1.944, 10.552], [3.276, 6.676, 5.335]], "In": [[7.384, 1.647, 5.176], [8.651, 7.233, 8.258], [6.702, 0.227, 2.282], [10.192, 9.797, 2.267], [5.076, 8.327, 10.706], [6.939, 4.947, 10.492], [1.08, 4.686, 3.421], [1.922, 2.109, 8.097], [0.569, 1.682, 0.975], [5.501, 8.407, 3.247], [6.416, 5.95, 5.365], [10.343, 4.026, 9.354], [3.481, 1.955, 2.259], [1.468, 6.872, 8.745], [9.034, 6.614, 3.394]], "O": [[9.285, 7.986, 1.381], [5.318, 10.279, 7.607], [10.15, 8.839, 6.621], [5.57, 6.407, 10.032], [10.659, 0.89, 2.9], [2.138, 7.482, 3.98], [6.909, 8.869, 9.705], [5.131, 1.068, 1.34], [2.411, 0.766, 0.956], [4.446, 10.186, 3.331], [3.717, 7.537, 8.635], [4.055, 7.974, 1.66], [1.794, 6.986, 6.563], [3.823, 9.82, 9.875], [10.281, 5.914, 7.84], [6.817, 1.635, 7.258], [7.061, 10.387, 4.26], [3.736, 8.76, 5.819], [2.735, 4.854, 4.725], [7.514, 2.081, 3.177], [4.674, 3.529, 3.21], [3.514, 3.035, 6.985], [7.387, 7.702, 4.443], [5.979, 3.773, 5.741], [4.084, 3.387, 0.522], [8.702, 3.35, 6.209], [3.035, 0.319, 6.925], [9.778, 2.712, 0.295], [1.329, 9.33, 1.852], [0.394, 6.367, 2.235], [0.451, 0.903, 7.121], [10.564, 5.977, 4.837], [9.219, 0.463, 5.383], [1.519, 9.109, 8.402], [3.874, 1.645, 9.119], [1.796, 7.787, 10.703], [1.344, 10.121, 4.878], [7.646, 8.941, 7.089], [1.333, 2.843, 9.987], [8.331, 3.447, 9.096], [8.865, 0.479, 8.777], [0.54, 5.448, 10.496], [5.717, 4.054, 8.795], [7.39, 5.835, 7.267], [6.255, 5.37, 1.737], [9.057, 5.072, 1.868], [2.774, 5.146, 9.149], [2.942, 5.568, 1.688], [4.605, 6.002, 6.499], [0.205, 3.19, 4.744], [8.632, 6.126, 10.155], [6.492, 0.992, 9.821], [0.565, 3.619, 7.586], [4.969, 1.356, 5.296], [4.82, 6.501, 3.941], [7.055, 3.059, 0.641], [6.593, 8.997, 1.501], [1.619, 3.33, 1.895], [9.918, 8.574, 4.009], [2.587, 1.669, 4.262], [9.559, 8.727, 9.439], [7.823, 5.018, 4.134], [8.544, 10.773, 0.925], [0.456, 0.078, 10.13]], "Sn": [[3.505, 9.301, 7.797], [2.034, 9.84, 10.769], [4.772, 1.424, 7.359], [8.267, 1.726, 10.388], [2.114, 7.462, 1.91], [8.449, 9.347, 5.3], [7.201, 3.762, 7.439], [4.009, 3.293, 5.089], [0.738, 8.152, 5.309], [4.553, 5.712, 8.457], [0.299, 1.13, 4.931], [10.329, 4.517, 6.206], [2.343, 4.306, 0.14], [10.57, 10.164, 8.308], [3.391, 10.618, 4.911], [7.106, 10.391, 8.395], [7.491, 3.924, 2.484]]}}, "structure_relaxed_by_dft": {"cubic_cell_side_angstrom": 10.787, "positions_angstrom": {"Ga": [[8.198, 8.93, 0.2], [4.596, 5.261, 2.458], [9.963, 6.231, 0.699], [4.971, 1.934, 10.526], [3.273, 6.673, 5.314]], "In": [[7.281, 1.623, 5.157], [8.595, 7.219, 8.252], [6.745, 0.243, 2.223], [10.173, 9.779, 2.27], [5.066, 8.282, 10.664], [6.918, 4.904, 10.469], [1.069, 4.68, 3.395], [1.895, 2.101, 8.08], [0.581, 1.7, 0.976], [5.477, 8.446, 3.257], [6.401, 5.924, 5.342], [10.314, 4.05, 9.322], [3.498, 1.929, 2.29], [1.463, 6.853, 8.723], [9.003, 6.615, 3.375]], "O": [[9.261, 7.952, 1.397], [5.289, 10.253, 7.582], [10.093, 8.806, 6.609], [5.534, 6.345, 10.027], [10.635, 0.903, 2.899], [2.129, 7.483, 3.968], [6.899, 8.81, 9.653], [5.132, 1.063, 1.349], [2.426, 0.784, 0.961], [4.343, 10.187, 3.3], [3.752, 7.509, 8.588], [4.06, 7.976, 1.659], [1.791, 6.955, 6.552], [3.828, 9.792, 9.842], [10.224, 5.908, 7.818], [6.797, 1.608, 7.256], [6.987, 10.311, 4.204], [3.738, 8.733, 5.798], [2.718, 4.852, 4.694], [7.529, 2.058, 3.173], [4.679, 3.524, 3.212], [3.497, 3.045, 6.978], [7.367, 7.672, 4.442], [5.975, 3.732, 5.717], [4.118, 3.412, 0.52], [8.692, 3.329, 6.209], [3.004, 0.323, 6.917], [9.759, 2.72, 0.299], [1.33, 9.321, 1.853], [0.411, 6.37, 2.232], [0.415, 0.909, 7.084], [10.523, 6.012, 4.838], [9.139, 0.46, 5.346], [1.513, 9.068, 8.336], [3.84, 1.629, 9.107], [1.813, 7.787, 10.668], [1.302, 10.091, 4.875], [7.601, 8.917, 7.067], [1.33, 2.846, 9.964], [8.314, 3.426, 9.072], [8.848, 0.461, 8.752], [0.564, 5.458, 10.46], [5.689, 3.989, 8.773], [7.322, 5.814, 7.28], [6.287, 5.359, 1.748], [9.1, 5.019, 1.893], [2.771, 5.131, 9.116], [2.957, 5.574, 1.664], [4.586, 5.934, 6.462], [0.178, 3.206, 4.716], [8.608, 6.091, 10.139], [6.484, 0.966, 9.816], [0.583, 3.638, 7.558], [4.947, 1.346, 5.287], [4.817, 6.507, 3.926], [7.055, 3.024, 0.654], [6.587, 8.973, 1.487], [1.642, 3.327, 1.892], [9.876, 8.571, 3.996], [2.559, 1.694, 4.286], [9.55, 8.688, 9.432], [7.829, 4.999, 4.14], [8.556, 10.742, 0.907], [0.491, 0.097, 10.069]], "Sn": [[3.495, 9.272, 7.775], [2.057, 9.839, 10.759], [4.744, 1.43, 7.349], [8.269, 1.719, 10.343], [2.126, 7.457, 1.904], [8.4, 9.318, 5.279], [7.184, 3.736, 7.42], [3.98, 3.298, 5.083], [0.709, 8.108, 5.301], [4.552, 5.668, 8.421], [0.258, 1.144, 4.931], [10.294, 4.523, 6.184], [2.363, 4.296, 0.137], [10.544, 10.125, 8.279], [3.332, 10.592, 4.906], [7.074, 10.366, 8.37], [7.514, 3.903, 2.488]]}}, "run_times": ["r²SCAN response to a field in our DFT code, 4 runs (101 atoms): 29 to 32 s each on one H100."]}